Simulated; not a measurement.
{"title": "A matched pair for the selective deposition of Mo: Mo(cht)(CO)₃, with no inhibitor, on Mo(110) and on Ta₂O₅", "precursor": "Mo(cht)(CO)₃ [tricarbonyl(cycloheptatriene)molybdenum]", "co-reactant": "H₂ [hydrogen]", "series": ["Selective deposition: each precursor, with no inhibitor, on two surfaces. The first is bare Mo(110), and the second is amorphous Ta₂O₅ with 4.7 OH per nm²", "Selective deposition: Mo(cht)(CO)₃ [tricarbonyl(cycloheptatriene)molybdenum], with no inhibitor, on two surfaces. The first is bare Mo(110), and the second is each member in turn"], "method": "Plane-wave PAW DFT, on periodic slabs. Learned potentials quenched any glass and proposed the poses and paths, and r²SCAN+rVV10 refined the lowest, so it gives the structures, bond lengths and charges. The other functionals' energies are single points on those structures, with hybrids only where the slab has a gap. A lower pose or path may exist, and only a few sorts of first reaction were searched.", "known_errors": "Such calculations failed our test of whether they predict a measured selectivity. A kinetic rule, which we fixed beforehand, turned their energies into a call of growth on one surface, on the other, or with no selectivity. It was right for 22 of 50 published cases (44%), where always saying “no selectivity” is right for 25. Of the 25 selective cases it got 6 and had 3 backwards, and it called 9 of the other 25 selective. Where all the functionals agreed it was right for 19 of 38. On 24 further cases it got 11, as does that same guess. This tests the slabs, the energies and that rule together, and says nothing of any one energy's accuracy. The simpler comparisons of rates that are given here weren't tested themselves, and neither they nor the methods' agreement should be read as a forecast of whether or where a film grows. Each surface is one small, ideal patch, which is taken to stay as it is. A rate is that of the most reactive site that was found, however scarce, so a face with few such sites can seem as reactive as one with many. Steps, grain boundaries, dirt, later reactions, the precursor's decomposition in the gas and the growth of nuclei are left out, so a ratio of first steps' rates isn't a film's selectivity. This method's transition states missed our check against measurements: r²SCAN+rVV10 put 18 of 19, mostly of small molecules on silicon and metals, lower against the gas than experiments do, and was off by 0.38 eV on average (76% of their mean size, or 3.7 decades in a rate at 250 °C), and rev-vdW-DF2 by 0.30 eV (59%). A second check judged r²SCAN+rVV10's mean errors by pass marks that we fixed beforehand. Its measurements are mostly of small molecules, and its desorptions mostly of weakly bound ones, near 200 K. The 55 free-energy barriers to desorption from metals were 22% off, mostly too high, which passes, but is no better than guessing one value for all (rev-vdW-DF2 was 30% off, mostly too low, and misses). Without Au and Ag r²SCAN+rVV10's error is 32%, which would miss. The 31 on bare oxides and graphite were 18% off, which passes (rev-vdW-DF2 was 29% off, and misses). The 20 prefactors of desorption were 1.5 decades off, mostly too high, which only just passes, but is no better than guessing one value for all. The 16 free-energy barriers to a first reaction on metals were 26% off, mostly too low, which misses (rev-vdW-DF2 was 26% off, mostly too low, and misses). The 14 free-energy barriers to a layer's decomposition on metals were 51% off, mostly too high, which misses, and is no better than guessing one value for all (rev-vdW-DF2 was 50% off, and misses). The worst was four times too high, in a perfect layer that left its fragments no free site, and 3 more layers gave no value. The 10 chances that a precursor reacts at a collision were 4.2 decades off, too high in 8, which misses, and is no better than guessing one value for all (rev-vdW-DF2 was 4.0 decades off, too high in 8, and misses). About half of those references are our estimates from the dose that saturates a face, whereas the calculation is for its best site. The 12 chances that H₂ or CH₄ reacts at a collision with a metal were 1.6 decades off, too high in 12, which passes (rev-vdW-DF2 was 1.0 decades off, too high in 10, and passes). The 43 full layers' densities were 27% off, which misses. On metals the outcome was right for 42 of 43 molecules that react on heating, and 18 of 27 that leave whole, which misses. Another 5 of its slowest cases hadn't ended. No rate was checked for a precursor of Mo, Ru or Hf, on a native oxide, or for any precursor on a layer. The Ta₂O₅ slab isn't in its lowest form. The values here count from the slab as it was prepared, unless they say otherwise.", "definitions": "Energies are electronic ones, in eV, with no zero-point term. A binding energy, a top and a reaction energy count from the surface and the molecule apart, and are negative where they lie lower. A reaction's top is its highest saddle, or what stands in for one, and its products may lie higher still. Its barrier is that top above the whole molecule's bound state, as it's given. No barrier was searched between that state and the gas or a path's start, so the desorption barrier is taken as the binding's size. A reaction's values are those of the site where its path was followed, and its product may lie lower at another. A table of the fastest reaction's rates takes each method's own fastest at each temperature. A star marks what is bound to the surface, and ·H a molecule or ligand that has taken up a hydrogen.", "rates": {"about": "Rates are by transition-state theory, from each named method's energies on r²SCAN+rVV10's structures, with a value for each temperature. The spread is the range of the methods' logarithms. rev-vdW-DF2 and optB88-vdW are close kin, so their agreement shows little. Gases are ideal, with their translation, rigid rotation, symmetry number and spin. Calculated vibrations are r²SCAN+rVV10's harmonic ones, of the whole molecule and of the surface's light atoms that it engages. A small imaginary one counts as real, and any under 50 cm⁻¹ is raised to that. Estimated vibrations come from a rule of ours, which turns a gas's rigid motions into soft vibrations and is fitted to calculated ones, so their prefactors are only typical ones. On 919 calculated states, most of them outside that fit, it misses the free energy's thermal part by 12% on average (about 13-fold in a rate at 280 °C), and by far more with bulky ligands, so it's shifted to match a like calculated state where there is one. Every site is taken to cover 0.2 nm², to match the calculated one, to ignore its neighbours and to trap each molecule that strikes it while it's empty. Desorption follows from that by detailed balance. “At once” marks a constant over kT/h, about 10¹³ s⁻¹, where this theory fails and no spread is given. A reaction's rate is how fast an unreacted site is converted for good, if that were its only reaction. A product can fall back until its by-product leaves, or until a further step uses it up, which is assumed to take a second. Only the time that a site spends unreacted is counted, so a rate can exceed that step's. An H atom that splits off an arriving molecule on a metal is assumed not to return. The rate includes the wait for a molecule, so it can't exceed the collisions, and methods that all reach that limit may still differ on the barrier. Tunnelling, other conformers and a weakly bound molecule's free gliding are left out, so the spread isn't the whole error. These are single steps on an ideal face, and not rates of growth.", "celsius": [150, 250, 350], "pressures_Pa": {"precursor": 10, "co-reactant": 100}}, "surfaces": {"Mo(110)": {"is": "bare Mo(110)", "work_function_eV": {"r²SCAN+rVV10": 4.74}}, "Ta₂O₅": {"is": "amorphous Ta₂O₅ with 4.7 OH per nm²", "note": "This is one patch of 1.3 nm² of one glass, whose sites differ from each other and from other patches'.", "slab's_band_edges_from_the_vacuum_eV": {"r²SCAN+rVV10": {"highest_filled": -6.63, "lowest_empty": -2.87}, "HSE06-D3(BJ)": {"highest_filled": -7.41, "lowest_empty": -2.54}}}}, "precursor_on_the_clean_surfaces": {"Mo(110)": {"cell": "1.12 nm², 64 atoms before the gas, 3×3 k-points and 540 eV", "doubts": ["Some of these results are doubtful; see the notes after them."], "whole_molecule": {"held_by": "4 bonds between its Mo and the face's Mo, 10 bonds between its C and the face's Mo and 4 bonds between its O and the face's Mo", "shortest_distances_Å": {"its Mo to the face's Mo": 2.72, "its C to the face's Mo": 2.2, "its O to the face's Mo": 2.12}, "its_most_stretched_bond": "Mo–C, by 48%", "bader_charge_of_the_bound_molecule_e": -2.9, "binding_energy_eV": {"r²SCAN+rVV10": -5.95, "rev-vdW-DF2": -5.33, "optB88-vdW": -4.95, "spread": "1.00 eV (17%)"}, "vibrations": "calculated", "desorption": {"log10_prefactor_per_second_at_250_C": 20.7, "log10_rate_constant_per_second": {"r²SCAN+rVV10": [-52.1, -38.1, -28.7], "rev-vdW-DF2": [-44.7, -32.1, -23.7], "optB88-vdW": [-40.2, -28.5, -20.6], "spread": [11.9, 9.6, 8.1]}}}, "fastest_reaction_by_r²SCAN+rVV10_at_250_C": {"equation": "Mo(cht)(CO)₃ → Mo(cht)(CO)₂* + CO*", "doubts": ["Some of these results are doubtful; see the notes after them."], "sort": "scission of its Mo–CO bond", "lengths_at_its_top_Å": {"Mo–C, parting": 2.58}, "bader_charge_of_the_gas's_atoms_at_its_end_e": -3.26, "barrier_eV": {"r²SCAN+rVV10": 0.34, "rev-vdW-DF2": 0.39, "optB88-vdW": 0.3, "spread": "0.09 eV (26%)"}, "top_eV": {"r²SCAN+rVV10": -5.6, "rev-vdW-DF2": -4.94, "optB88-vdW": -4.64, "spread": "0.96 eV (17%)"}, "reaction_energy_eV": {"r²SCAN+rVV10": -6.26, "rev-vdW-DF2": -5.57, "optB88-vdW": -5.29, "spread": "0.97 eV (15%)"}, "vibrations": "calculated", "log10_prefactor_per_second_at_250_C": 12.4, "notes_on_the_results": {"doubts": ["By r²SCAN+rVV10 at 250 °C its product mostly falls back, so its rate rests on the assumed further step, and would be higher if that is quicker, as when its parts move apart on the metal or one of them desorbs.", "One of its bonds parts where no saddle was located, so its saddle is that of another stage.", "Its reaction energy is that of a lower form of the product, to which no way was calculated."]}}, "log10_rate_of_the_fastest_reaction_per_site_per_second": {"r²SCAN+rVV10": [2.4, 2.0, 1.6], "rev-vdW-DF2": [1.5, 1.2, 1.0], "optB88-vdW": [2.7, 2.2, 1.8], "spread": [1.2, 1.0, 0.8]}, "notes_on_the_results": {"doubts": ["The bound molecule has a bond far longer than in the gas (Mo–C, by 48%), so it's only loosely called whole. Its binding, and the barriers that count from it, are those of a molecule that has already opened or partly come apart."]}}, "Ta₂O₅": {"cell": "1.27 nm², 102 atoms before the gas, 1×1 k-points and 540 eV", "doubts": ["The loss of its triene wasn't among the sorts that were searched, and might be faster than any that is given."], "whole_molecule": {"held_by": "3 hydrogen bonds between its O and the face's H", "shortest_distances_Å": {"its O to the face's H": 1.95}, "bader_charge_of_the_bound_molecule_e": 0.03, "binding_energy_eV": {"r²SCAN+rVV10": -1.41, "rev-vdW-DF2": -1.22, "optB88-vdW": -1.55, "HSE06-D3(BJ)": -1.62, "ωB97M-V": -1.43, "spread": "0.40 eV (28%)"}, "vibrations": "calculated", "desorption": {"log10_prefactor_per_second_at_250_C": 18.8, "log10_rate_constant_per_second": {"r²SCAN+rVV10": [3.2, 6.2, 8.2], "rev-vdW-DF2": [5.5, 8.1, 9.8], "optB88-vdW": [1.6, 4.9, 7.1], "HSE06-D3(BJ)": [0.8, 4.2, 6.5], "ωB97M-V": [3.0, 6.0, 8.1], "spread": [4.7, 3.9, 3.3]}}}, "fastest_reaction_by_r²SCAN+rVV10_at_250_C": {"equation": "Mo(cht)(CO)₃ → Mo(cht)(CO)₂* + CO", "sort": "loss of its CO to the gas", "lengths_at_its_top_Å": {"Mo–C, parting": 2.61, "Mo–O, forming": 2.42}, "barrier_eV": {"r²SCAN+rVV10": 1.55, "rev-vdW-DF2": 1.66, "optB88-vdW": 1.6, "HSE06-D3(BJ)": 1.8, "ωB97M-V": 1.57, "spread": "0.25 eV (16%)"}, "top_eV": {"r²SCAN+rVV10": 0.14, "rev-vdW-DF2": 0.44, "optB88-vdW": 0.06, "HSE06-D3(BJ)": 0.18, "ωB97M-V": 0.13, "spread": "0.38 eV (271%)"}, "reaction_energy_with_the_by_product_in_the_gas_eV": {"r²SCAN+rVV10": -0.09, "rev-vdW-DF2": 0.16, "optB88-vdW": -0.15, "HSE06-D3(BJ)": -0.14, "ωB97M-V": -0.32, "spread": "0.48 eV"}, "desorption_barrier_of_the_by_product_eV": {"r²SCAN+rVV10": 0.53, "rev-vdW-DF2": 0.45, "optB88-vdW": 0.53, "HSE06-D3(BJ)": 0.5, "ωB97M-V": 0.46, "spread": "0.08 eV (15%)"}, "vibrations": "calculated", "log10_prefactor_per_second_at_250_C": 12.1}, "log10_rate_of_the_fastest_reaction_per_site_per_second": {"r²SCAN+rVV10": [-5.4, -4.8, -4.5], "rev-vdW-DF2": [-6.4, -7.7, -6.9], "optB88-vdW": [-6.0, -4.1, -3.8], "HSE06-D3(BJ)": [-7.7, -5.5, -4.8], "ωB97M-V": [-6.5, -4.8, -4.4], "spread": [2.3, 3.6, 3.1]}, "other_reactions": [{"equation": "O–H* + Mo(cht)(CO)₃ → O–Mo(CO)₃(cht·H)*", "doubts": ["Some of these results are doubtful; see the notes after them."], "r²SCAN+rVV10": {"top_eV": -0.22, "reaction_energy_eV": -0.94}, "notes_on_the_results": {"doubts": ["At 250 °C its product mostly falls back.", "Its saddle is very loose, or another motion's."]}}]}}, "co_reactant_on_the_clean_surface": {"Mo(110)": {"cell": "1.12 nm², 64 atoms before the gas, 3×3 k-points and 510 eV", "whole_molecule": {"held_by": "2 bonds between its H and the face's Mo", "shortest_distances_Å": {"its H to the face's Mo": 1.88}, "its_most_stretched_bond": "H–H, by 17%", "bader_charge_of_the_bound_molecule_e": -0.17, "binding_energy_eV": {"r²SCAN+rVV10": -0.5, "rev-vdW-DF2": -0.4, "optB88-vdW": -0.35, "spread": "0.15 eV (30%)"}, "vibrations": "calculated", "desorption": {"log10_prefactor_per_second_at_250_C": 14.5, "log10_rate_constant_per_second": {"r²SCAN+rVV10": [9.2, 10.2, 10.9], "rev-vdW-DF2": [10.3, 11.1, 11.7], "optB88-vdW": [10.9, 11.6, 12.1], "spread": [1.7, 1.4, 1.2]}}}, "fastest_reaction_by_r²SCAN+rVV10_at_250_C": {"equation": "H₂ → H* + H*", "sort": "scission of its H–H bond", "lengths_at_its_top_Å": {"H–H, parting": 1.06}, "bader_charge_of_the_gas's_atoms_at_its_end_e": -0.98, "barrier_eV": {"r²SCAN+rVV10": 0.05, "rev-vdW-DF2": 0.07, "optB88-vdW": 0.08, "spread": "0.03 eV"}, "top_eV": {"r²SCAN+rVV10": -0.45, "rev-vdW-DF2": -0.34, "optB88-vdW": -0.27, "spread": "0.18 eV (40%)"}, "reaction_energy_eV": {"r²SCAN+rVV10": -1.62, "rev-vdW-DF2": -1.41, "optB88-vdW": -1.33, "spread": "0.29 eV (18%)"}, "vibrations": "calculated"}, "log10_rate_of_the_fastest_reaction_per_site_per_second": {"r²SCAN+rVV10": [6.3, 6.2, 6.2], "rev-vdW-DF2": [6.3, 6.2, 6.1], "optB88-vdW": [6.2, 6.2, 6.1], "spread": [0.1, 0.0, 0.1]}}}, "co_reactant_on_what_the_precursor_leaves_at_250_C": {"Ta₂O₅": {"the_fragment": "It's the product of Mo(cht)(CO)₃ → Mo(cht)(CO)₂* + CO. The fragment is taken as given. By r²SCAN+rVV10 at 250 °C and 10 Pa it forms at 10^-4.8 s⁻¹ for each site. An atom that is called the face's may be the fragment's.", "cell": "1.27 nm², 122 atoms before the gas, 1×1 k-points and 540 eV", "whole_molecule": {"held_by": "no bond or hydrogen bond, going by distances", "shortest_distances_Å": {"its H to the face's Ta": 2.62}, "bader_charge_of_the_bound_molecule_e": 0.01, "binding_energy_eV": {"r²SCAN+rVV10": -0.14, "rev-vdW-DF2": -0.1, "optB88-vdW": -0.13, "HSE06-D3(BJ)": -0.15, "ωB97M-V": -0.16, "spread": "0.06 eV (43%)"}, "vibrations": "calculated", "desorption": {"log10_rate_constant_per_second": {"r²SCAN+rVV10": ["at once", "at once", "at once"], "rev-vdW-DF2": ["at once", "at once", "at once"], "optB88-vdW": ["at once", "at once", "at once"], "HSE06-D3(BJ)": ["at once", "at once", "at once"], "ωB97M-V": ["at once", "at once", "at once"]}}}, "fastest_reaction_by_r²SCAN+rVV10_at_250_C": {"equation": "Mo(cht)(CO)₂* + H₂ → Mo(cht)(CO)₂(H₂), which leaves the face", "doubts": ["Some of these results are doubtful; see the notes after them."], "sort": "displacement of the whole fragment from the face", "lengths_at_its_top_Å": {"Mo–O, parting": 2.82, "Mo–H, forming": 2.36}, "barrier_eV": {"r²SCAN+rVV10": 0.85, "rev-vdW-DF2": 0.78, "optB88-vdW": 0.81, "HSE06-D3(BJ)": 0.82, "ωB97M-V": 0.85, "spread": "0.07 eV (8%)"}, "top_eV": {"r²SCAN+rVV10": 0.71, "rev-vdW-DF2": 0.68, "optB88-vdW": 0.68, "HSE06-D3(BJ)": 0.68, "ωB97M-V": 0.69, "spread": "0.03 eV (4%)"}, "reaction_energy_with_the_by_product_in_the_gas_eV": {"r²SCAN+rVV10": 1.58, "rev-vdW-DF2": 1.33, "optB88-vdW": 1.65, "HSE06-D3(BJ)": 1.52, "ωB97M-V": 1.41, "spread": "0.32 eV (20%)"}, "the_same_with_the_product_settled_to_a_lower_form_which_the_rates_do_not_use_eV": {"r²SCAN+rVV10": 1.44, "rev-vdW-DF2": 1.22, "optB88-vdW": 1.56, "HSE06-D3(BJ)": 1.36, "ωB97M-V": 1.28, "spread": "0.34 eV (24%)"}, "desorption_barrier_of_the_by_product_eV": {"r²SCAN+rVV10": 1.2, "rev-vdW-DF2": 1.01, "optB88-vdW": 1.28, "HSE06-D3(BJ)": 1.23, "ωB97M-V": 1.12, "spread": "0.27 eV (22%)"}, "vibrations": "calculated", "log10_prefactor_per_second_at_250_C": 12.8, "notes_on_the_results": {"doubts": ["Its rate has the by-product leave before the product takes its settled form. If the two go together, the reaction may last more readily than its rate says, by up to 1.2 decades in r²SCAN+rVV10 at 250 °C."]}}, "log10_rate_of_the_fastest_reaction_per_site_per_second": {"r²SCAN+rVV10": [-8.0, -4.4, -2.2], "rev-vdW-DF2": [-5.0, -2.6, -1.3], "optB88-vdW": [-8.8, -5.1, -2.6], "HSE06-D3(BJ)": [-7.2, -3.8, -1.7], "ωB97M-V": [-5.9, -3.0, -1.5], "spread": [3.8, 2.5, 1.3]}, "other_reactions": [{"equation": "Mo(cht)(CO)₂* + H₂ → MoH(CO)₂(cht·H)*, and then MoC₉H₁₀O₂ leaves to the gas", "doubts": ["Its top is the highest structure on the lowest way through all that DFT's search calculated, and may be no true saddle.", "Some of these results are doubtful; see the notes after them."], "r²SCAN+rVV10": {"top_eV": 1.14, "reaction_energy_with_the_by_product_in_the_gas_eV": 1.86}, "notes_on_the_results": {"doubts": ["A stretch of that way, between two like minima, has no located saddle, and a higher one may lie there.", "Its by-product was taken away and the rest relaxed. A short scan of any bond that held it met nothing harder than the reaction itself, but no saddle was searched for, so the rate is an upper limit."]}}, {"equation": "Mo(cht)(CO)₂* + H₂ → Mo(cht)(CO)(H₂)* + CO", "r²SCAN+rVV10": {"top_eV": 1.78, "reaction_energy_with_the_by_product_in_the_gas_eV": 1.49}}]}}, "comparison": {"about": "These are calculated steps on ideal slabs, and no forecast of whether or where a film grows, even where the methods agree. A rule that we built on such steps called 22 of 50 published cases of selective deposition rightly (44%), where always saying “no selectivity” gets 25. What follows comes from the same states as the rates above. The precursor's uptake is how often an empty site gains it for at least a second. Where the bound molecule stays that long, every collision is assumed to count, less any that a calculated saddle before that state turns back. Otherwise it's the collisions times the chance of its likeliest reaction that leaves its central atom there. It has a range where a product can fall back or carry that atom off, or where the whole molecule, if it ignored its neighbours, would fill most sites but leaves within a second, as the further step that uses that state up takes a second or no time. Where r²SCAN+rVV10 has a by-product leave within that second, its calculated exit is the further step, and gives no range.", "log10_of_the_precursor's_uptake_on_Mo(110)_over_that_on_Ta₂O₅": {"r²SCAN+rVV10": ["0.0 to 8.6", "4.9 to 8.9", "5.0 to 8.6"], "rev-vdW-DF2": ["6.3 to 10.5", "6.2 to 11.8", "6.2 to 11.0"], "optB88-vdW": ["0.0 to 7.7", "4.5 to 8.2", "4.7 to 7.9"], "spread": [6.3, 3.6, 3.1]}, "at_250_C": "By r²SCAN+rVV10, on Mo(110) the precursor binds by 5.9 eV and stays, and is assumed to be taken up at every collision, which is an upper limit, as any barrier on its way in is left out. On Mo(110) its bound state already has a bond far longer than in the gas, and so is partly reacted. On Ta₂O₅ the precursor is taken up by reacting (Mo(cht)(CO)₃ → Mo(cht)(CO)₂* + CO), at about 10^-5 s⁻¹, or at about 10^-1 s⁻¹ if the product of another path (O–H* + Mo(cht)(CO)₃ → O–Mo(CO)₃(cht·H)*), which can fall back, is used up at once. Its calculated uptake is at least tenfold faster on Mo(110) by all 3 methods."}, "run_times": {"about": "Measured hours of all the calculations that this pair draws on, most of which other records share. A card is a GPU.", "programs": ["dft", "dft", "PET-MAD-S 1.6.0", "simple-dftd3 1.7"], "r²SCAN+rVV10": {"core_hours": 1168.76}, "rev-vdW-DF2": {"core_hours": 43.12}, "optB88-vdW": {"core_hours": 38.32}, "HSE06-D3(BJ)": {"core_hours": 163.52, "card_hours": 0.01}, "ωB97M-V": {"core_hours": 398.66, "card_hours": 0.03}, "searches, and other runs": {"core_hours": 227.53, "card_hours": 0.18}}}